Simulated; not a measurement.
{"formula": "YPd5P", "space_group": "P4/mmm", "property": "Bader charges", "method": {"name": "r²SCAN, with Bader's analysis of the density", "program": "our DFT code", "known_error": "In our tests on over 100 crystals, our DFT code's and VASP's mean charges of an element differed by 0.01 e in the median, and by about 0.3 e at most, in perchlorates, where our DFT code's match a calculation with all the electrons."}, "notes": ["Sites are numbered by element in the order of the structure's list, and are given only where an element's atoms differ by 0.05 e or more.", "A Bader charge is not an oxidation state: in a salt it's usually smaller, and in an alloy it also counts how the atoms share the space.", "Our own script averages the atoms' charges, and gives any maximum of the density on a bond between two like atoms of a non-metal or metalloid to those atoms.", "Electrons between the atoms, as in an electride, count as an atom's unless the density has a maximum there."], "values": {"mean_charges_e": {"Y": 1.75, "Pd": -0.35, "P": -0.01}, "charges_of_unlike_sites_e": {"Pd1": -0.62, "Pd2": -0.28}, "mean_basin_volumes_Å3": {"Y": 13.0, "Pd": 17.5, "P": 13.0}}, "structure": {"cell": {"a": 4.014, "c": 7.053}, "sites": [["Y", "1a", 0, 0, 0], ["Pd", "1c", 0.5, 0.5, 0], ["Pd", "4i", 0, 0.5, 0.3017], ["P", "1d", 0.5, 0.5, 0.5]], "relaxed_in": "r²SCAN", "starting_structure": "a calculated one from the Alexandria database"}, "ground_state": {"method": "r²SCAN", "program": "our DFT code", "energy_above_hull_meV_per_atom": 11, "magnetic_order": "none"}, "run_times": {"this_property": ["Our DFT code, r²SCAN single point with Bader charges (7 atoms, 720 k-points): 19 s on 4 vCPUs (AMD EPYC)."]}}